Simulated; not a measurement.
{"film": "amorphous In–Ga oxide (In:Ga = 3:1)", "defect": "one H in an oxygen vacancy", "method": "Plane-wave PAW DFT in VASP 6.6.1, with the potentials In_d, Ga_d_GW, Zn, O and H, at 450 eV, in a periodic amorphous cell of about 72 metal atoms, made self-consistent at the one k-point (¼, ¼, ¼). Each run begins with a rough one in PBEsol, which in a charged cell gives a BRMIX warning, as it starts from neutral atoms. Every run is a single point at a structure that r²SCAN relaxed in our DFT code, in a cell that a learned potential had quenched. A defect's structure is a minimum from a search about one site. It needn't be the lowest there, nor its charge the stable one. The cell has one defect for about 100 O, and a uniform background cancels any charge. Its O are matched to the perfect film's by the least movement, which also names any vacant site, and a distance from the defect is from the nearest of that site and its H. r²SCAN and LAK are meta-GGAs, and HSE06 is a screened hybrid. A shift is a core electron's binding energy, as XPS sees it, less its element's mean in the perfect cell. An initial-state shift has no hole, and is that of the depth of r²SCAN's 1s level, for the metals too. A shift with the hole comes from the cost in total energy of taking an electron from one atom's O 1s, In 3d, Ga 2p or Zn 2p shell and out of the cell, while the valence electrons relax, without spin, and the atoms and the other core electrons are held. That cost less the 1s level's depth is set against its mean over eight O, or two atoms of that metal, drawn at random from the perfect cell, and the difference is added to the initial-state shift. A defect's cell is aligned with the perfect one on the levels of the half of the atoms that lie furthest from the defect. The atoms described are any hydroxyl's O, the nearest metal to any H on metal and, where electrons are trapped, the nearby metal or pair of metals whose spheres gain most s electrons in r²SCAN. Beside an H, those must also match the metals that hold the electrons in our DFT code. If that leaves no O or no metal, the most changed one is added, which is that within 4 Å whose 1s level the defect moves most, up or down. In, Ga and Zn count as bonded to O within 2.65, 2.35 and 2.5 Å, and to H within 2.45, 2.2 and 2.25, and H to O within 1.3.", "film's_making": "The film is modelled by 8 cubic, periodic and stoichiometric cells of 180 atoms, with no surface and no hydrogen of their own. A learned potential cooled each from a melt, at 10 K/ps from 1,900 to 700 K, at no pressure. r²SCAN relaxed the cells to zero pressure, though a cube keeps a shear stress of about 1 GPa, and aged them: it put a vacancy (neutral, and +2) or a proton at each O, or a hydride beside each metal atom, relaxed, undid that and relaxed again, and kept any form that was over 0.04 eV lower with no O–O or metal–metal bond. A wider search can still find lower ones. A sputtered or ALD film isn't made so, and its structure may differ.", "known_errors": "An initial-state shift can have the wrong sign beside a defect: in our first 450 or so defects, r²SCAN's hole added 0.4 to 1.0 eV at a hydroxyl, and took 0.3 to 1.0 eV from a metal with trapped electrons, 0.2 ± 0.1 from a hydride's metal and 0.1 ± 0.2 from an O beside a vacancy. Beside a charged defect that was alone, with no free carriers, the shifts would be roughly 0.2 eV higher for each positive charge and lower for each negative one, which can be 100% of them, and that isn't added. The few drawn atoms leave the zero of the shifts with a hole unsure by about 0.04 eV, or 8% of a shift of 0.5 eV. In five defects' cells, a cutoff of 600 eV or four k-points moved r²SCAN's shifts by at most 0.01 eV, or 2% of their mean size. Between gases, such shifts were within about 5% of those of PySCF with all electrons, though each metal had only two or three gases. No larger cell was tried, and no second code has repeated a film.", "lab_check": "Against hydroxyls' measured O 1s shifts in eight crystalline hydroxides and oxyhydroxides, r²SCAN's were 14% (0.16 eV) off on average, mostly too small, which passes our bar of 25%. LAK's and HSE06's were 12% off. In amorphous InGaZnO₄, ZnGa₂O₄ and ZnAl₂O₄, seven separations of O 1s from a metal's line, less the same in that metal's own oxide, were 92% (0.23 eV) off in r²SCAN, which misses that bar, though the sources themselves scatter by 0.1 to 0.3 eV. The shifts of metal–metal bonds in GaSe and InSe had the right sign and were 33% too small, but are too few for a test. No shift at a vacancy or a hydride was checked.", "series": "XPS shifts: single H atoms in oxygen vacancies in amorphous In–Ga oxide (In:Ga = 3:1)", "cell": {"name": "cell 1, site 102", "atoms_with_no_defect": "In54 Ga18 O108", "side_Å": 13.27, "film's_density_g/cm³": 6.51}, "charge": "−1", "hydrogen_is": "H on metal", "metals_about_the_vacant_site_in_the_perfect_film": "In2Ga2", "atoms_within_4_Å_of_the_defect_or_described_below,_by_their_numbers_in_this_cell,_xyz_in_Å": "the vacant site: 0.20 -0.11 -0.57; H 179: 0.00 0.00 0.00; Ga 57: 1.00 -0.56 1.21; In 53: -1.90 0.52 -0.12; In 32: 0.60 1.59 -2.23; Ga 61: -0.60 -1.69 -2.33; O 123: 0.58 -2.63 -1.24; O 81: 1.59 2.16 -0.34; O 118: 0.01 -0.21 -3.27; O 111: 0.22 -2.08 1.75; O 158: 2.68 -0.52 0.49; O 92: -2.17 -1.07 -1.54; O 73: -1.16 2.22 -1.28; O 168: -1.69 1.77 1.50; O 169: 1.17 0.59 2.62; O 101: -2.83 -0.98 1.14; Ga 56: 3.17 1.22 -0.01; In 50: -0.61 3.38 0.58; In 48: 3.24 -2.22 -0.73; In 9: -1.69 -2.00 2.62; In 20: -0.59 1.56 3.34; In 17: 0.35 -3.84 0.56; In 6: 3.57 -1.68 -3.36", "about_this_form": ["In r²SCAN this form's highest filled level lies over the conduction edge or within 0.3 eV of it, so in a larger cell the band may take its electrons.", "Its H is bonded as at charge +1, and metals nearby trap the two further electrons. Except in Ga-rich films with no In, such forms nearly always lie over their site's form at +1 in HSE06, even with the Fermi level at the conduction edge.", "The film doesn't go back once this defect is undone, so its changes include a lasting rearrangement."], "atoms": [{"line": "O 1s of atom 118", "is": "the most changed O within 4 Å", "neighbours_(and_how_many_O_each_metal_has)": "Ga at 1.86 Å (4 O), In at 2.16 Å (5 O), In at 2.26 Å (6 O)", "from_the_defect_Å": 2.71, "in_the_perfect_film": "Ga at 1.89 Å (5 O), In at 2.11 Å (6 O), In at 2.15 Å (6 O)", "moved_from_there_Å": 0.36, "initial-state_shift_in_r²SCAN_eV": 0.57, "of_which_the_change_from_the_perfect_film_eV": 0.73, "shift_with_the_hole_eV": {"r²SCAN": 0.47, "LAK": 0.51, "HSE06": 0.47}}, {"line": "Ga 2p of atom 57", "is": "the nearest metal to an H on metal", "neighbours": "O at 1.79, 1.82 and 1.83 Å; H at 1.67 Å; nearest metal Ga at 3.06 Å", "from_the_defect_Å": 1.67, "in_the_perfect_film": "O at 1.81, 1.85, 1.86 and 1.89 Å; nearest metal Ga at 3.05 Å", "moved_from_there_Å": 0.2, "initial-state_shift_in_r²SCAN_eV": 0.03, "of_which_the_change_from_the_perfect_film_eV": 0.3, "shift_with_the_hole_eV": {"r²SCAN": -0.11, "LAK": -0.15, "HSE06": -0.11}}, {"line": "In 3d of atom 6", "is": "a metal with a share of the trapped electrons", "neighbours": "O at 2.11, 2.20, 2.24 and 2.31 Å; nearest metal In at 2.71 Å", "from_the_defect_Å": 4.65, "in_the_perfect_film": "O at 2.08, 2.09, 2.11, 2.14 and 2.55 Å; nearest metal In at 3.11 Å", "moved_from_there_Å": 0.37, "s_electrons_gained_in_r²SCAN": 0.16, "initial-state_shift_in_r²SCAN_eV": -0.15, "of_which_the_change_from_the_perfect_film_eV": -0.35, "shift_with_the_hole_eV": {"r²SCAN": -0.79, "LAK": -0.84, "HSE06": -0.89}}, {"line": "In 3d of atom 48", "is": "a metal with a share of the trapped electrons", "neighbours": "O at 2.14, 2.17, 2.19 and 2.22 Å; nearest metal In at 2.71 Å", "from_the_defect_Å": 3.7, "in_the_perfect_film": "O at 2.12, 2.14, 2.17, 2.18, 2.18 and 2.23 Å; nearest metal In at 3.11 Å", "moved_from_there_Å": 0.59, "s_electrons_gained_in_r²SCAN": 0.1, "initial-state_shift_in_r²SCAN_eV": 0.0, "of_which_the_change_from_the_perfect_film_eV": 0.54, "shift_with_the_hole_eV": {"r²SCAN": -0.52, "LAK": -0.59, "HSE06": -0.62}}], "other_atoms_within_4_Å": {"columns": "the atom (and its neighbours), its distance from the defect in Å, its initial-state shift in r²SCAN, and the change in that from the perfect film, in eV", "rows": ["In 53 (5 O and 1 H, was 6 O) 1.97 0.16 0.30", "In 32 (5 O, was 6 O) 2.41 0.42 0.38", "Ga 61 (4 O, was 5 O) 2.50 -0.05 0.04", "O 123 (In2Ga, was In3Ga) 2.63 -0.07 0.27", "O 81 (In2Ga) 2.67 0.14 0.31", "O 111 (In2Ga) 2.73 -0.30 0.27", "O 158 (InGa2) 2.73 0.33 0.15", "O 92 (In3Ga) 2.73 0.59 0.58", "O 73 (In4) 2.79 0.43 0.25", "O 168 (In4) 2.86 0.09 -0.02", "O 169 (In2Ga) 2.93 -0.11 0.06", "O 101 (In4) 3.21 0.04 0.02", "Ga 56 (4 O) 3.30 0.10 0.10", "In 50 (5 O) 3.48 -0.08 0.01", "In 9 (6 O) 3.71 -0.44 -0.15", "In 20 (6 O) 3.73 -0.48 -0.14", "In 17 (6 O) 3.89 -0.10 0.20"]}, "initial-state_shifts_in_r²SCAN_of_the_cell's_107_O": {"mean_change_from_the_perfect_film_of_the_10_within_4_Å_eV": 0.26, "greatest_eV": {"here": 0.99, "at_the_same_sites_in_the_perfect_film": 1.23}, "number_over_+0.8_eV": {"here": 3, "at_the_same_sites_in_the_perfect_film": 3}}, "rough_addition_to_the_shifts_beside_the_defect_if_it_were_alone,_with_no_background_or_free_carriers,_as_a_point_charge_in_the_film's_calculated_static_permittivity_eV": -0.17, "mean_seconds_for_one_hole_on_16_vCPUs,_with_the_last_two_starting_from_r²SCAN's_orbitals": {"the start in PBEsol": 342, "r²SCAN": 500, "LAK": 755, "HSE06": 2914}, "run_times": ["r²SCAN ground state, with core levels and field gradients, in VASP, 2 runs (180 atoms): 640 to 823 s each on 16 vCPUs (AMD EPYC, Intel Xeon).", "single points with a core hole in r²SCAN, then LAK, then HSE06, in VASP, 4 runs (180 atoms): 4,006 to 4,994 s each on 16 vCPUs (AMD EPYC, Intel Xeon).", "LAK ground state, with core levels and field gradients, in VASP (180 atoms): 1,158 s on 16 vCPUs (Intel Xeon).", "HSE06 ground state, with core levels and field gradients, in VASP (180 atoms): 3,423 s on 16 vCPUs (AMD EPYC)."]}